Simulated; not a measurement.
{"formula": "KTl2TiBr6", "space_group": "P-1", "property": "orbital make-up of the electronic states", "method": {"name": "r²SCAN+U+rVV10 (U = 1.4 eV on Ti), with Löwdin's projections of the states", "program": "our DFT code", "known_error": "In our tests on eleven compounds of Cr to Ni, VASP's U, which acts on other orbitals than our DFT code's, gave the d states 1 to 9 points more of the valence edge, in one made the lowest empty state another band's, and moved the d states' centre up by up to 0.4 eV and the anion's p down by up to 0.6 in the five where those were compared, while another choice of orbitals often changes a share by 10 to 60% of itself."}, "notes": ["Our DFT code projects the states on free atoms' orbitals, made orthogonal by Löwdin's method, and our own script averages over energy, so counts and shares are approximate.", "A shell's centre is the mean energy of the middle 80% of its filled states, over all its element's atoms, and its marks are the means around their 10% and 90% points. Its count includes its share of the bonds, so a formally empty shell has one too.", "Energies are from the valence-band top, and states are counted down to −17 eV. A shell may have gaps between its marks, so its centre is a mean and needn't be a level. Weight in a distant band can pull a mark far out, and the centre too.", "The U lowers the filled states of the shell that it acts on and raises the empty ones, so these figures depend on its size.", "The shares of the highest filled and the lowest empty state are means over any states that are degenerate with them. Those within 0.3 eV can differ, since a flatter band nearby can outweigh that state.", "The rest of the states lies in shells that aren't named, such as most elements' outer s, or in no orbital, as between the atoms. Most metals' empty p shells aren't projected on, so their neighbours' counts and shares take in part of that weight.", "These states are calculated without spin–orbit coupling, which would split Br 4p and Tl 6p.", "The remaining notes are on the crystal's structure and ground state.", "In our tests on five chlorides and bromides, the gap in r²SCAN with a U was up to 1.5 eV too narrow.", "r²SCAN+U+rVV10 can choose the wrong magnetic order, or give one to a crystal that really has none.", "A U can give moments to a compound with one d electron that really has none, as it does the metal SrVO₃, and VO₂, whose ions really pair.", "With a U, an order of the d orbitals can distort a crystal far more than it really does."], "caution": "The crystal's structure or ground state is in some doubt; see the notes after the results.", "values": {"filled_shells": {"K 3p": {"electrons_per_atom": 6.0, "centre_eV": -13.11, "lower_mark_eV": -13.3, "upper_mark_eV": -13.1}, "Tl 6s": {"electrons_per_atom": 2.0, "centre_eV": -4.23, "lower_mark_eV": -5.3, "upper_mark_eV": -1.3}, "Tl 6p": {"electrons_per_atom": 0.8, "centre_eV": null, "lower_mark_eV": null, "upper_mark_eV": -1.6}, "Ti 3d": {"electrons_per_atom": 2.4, "centre_eV": -2.23, "lower_mark_eV": null, "upper_mark_eV": -0.2}, "Br 4p": {"electrons_per_atom": 5.5, "centre_eV": -2.43, "lower_mark_eV": -3.9, "upper_mark_eV": -1.3}}, "shares_within_0.3_eV_of_the_valence_band_top_percent": {"Ti 3d": 68, "Br 4p": 27, "Tl 6p": 2, "Tl 6s": 2, "the rest": 1}, "shares_within_0.3_eV_of_the_conduction_band_bottom_percent": {"Ti 3d": 86, "Br 4p": 10, "Tl 6p": 3, "the rest": 2}, "shares_of_the_highest_filled_state_percent": {"Ti 3d": 58, "Br 4p": 36, "Tl 6s": 5, "Tl 6p": 1, "the rest": 1}, "shares_of_the_lowest_empty_state_percent": {"Ti 3d": 87, "Br 4p": 6, "Tl 6p": 5, "the rest": 2}, "other_spins_edge_below_the_valence_band_top_eV": 0.95, "other_spins_edge_above_the_conduction_band_bottom_eV": 0.65, "top_and_bottom_have_opposite_spins": false}, "structure": {"cell": {"a": 7.365, "b": 7.457, "c": 7.489, "alpha": 66.48, "beta": 66.64, "gamma": 66.59}, "sites": [["K", "1a", 0, 0, 0], ["Tl", "2i", 0.2643, 0.2561, 0.2677], ["Ti", "1h", 0.5, 0.5, 0.5], ["Br", "2i", 0.1779, 0.3682, 0.6893], ["Br", "2i", 0.3014, 0.8205, 0.6336], ["Br", "2i", 0.3719, 0.6944, 0.1796]], "relaxed_in": "r²SCAN+U+rVV10 (U = 1.4 eV on Ti)", "starting_structure": "a calculated one from the Alexandria database"}, "ground_state": {"method": "r²SCAN+U+rVV10", "program": "our DFT code", "energy_above_hull_meV_per_atom": 19, "magnetic_order": "ferromagnetic", "kind_of_order_is_decided_in_this_method": false}, "notes_on_the_results": {"notes": ["Part of Tl 6p lies far down, among the s bands, which pull its lower mark down to −14.8 eV, and can pull its centre too, which comes out at −4.54 eV, so neither is given as a value.", "Part of Ti 3d lies far down, among the s bands, which pull its lower mark down to −5.7 eV, so that isn't given as a value.", "The highest energy at which K 3p holds most of the states is −13.02 eV, and the next band begins 2.30 eV above that.", "The remaining notes are on the crystal's structure and ground state.", "The crystal's relaxation began in space group R3 with 10 atoms in the primitive cell, and didn't keep that symmetry.", "The magnetic order is undecided, since the lowest states are too close to rank with confidence. The spins lie 7.4 Å or more apart and hardly couple, so they would be paramagnetic at all but the lowest temperatures.", "The gap depends on the order: in r²SCAN+U+rVV10 and on the same k-points, another state, with opposed spins and no net moment, has a gap that is 0.21 eV wider.", "The electrons with a U may settle in several states, and this is the lowest that a search found in this cell."]}, "run_times": {"this_property": ["Our DFT code, r²SCAN+U+rVV10 single point with density of states (10 atoms, 4×4×4 k-mesh, 9×9×9 k-mesh for the density of states, spin-polarised): 2.4 min on 16 vCPUs (Intel Xeon)."]}}